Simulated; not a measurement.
{"formula": "Ti2Cr4Zn3C3", "space_group": "C2/c", "property": "altermagnetism and spin splitting", "method": {"name": "r²SCAN", "program": "dft", "known_error": "Its classing of a given order agreed with a second analysis for all 137 antiferromagnets in our tests, so it is as sure as the calculated order and structure."}, "notes": ["The remaining notes are on the crystal's structure and ground state.", "r²SCAN puts the magnetic metals Cr, Fe and Co too low in energy beside many of their compounds, so one that has been made can seem unstable, most of all where that element is among its competing phases.", "r²SCAN can give a metal moments that are too large, or that the real one lacks, and can choose the wrong order."], "values": {"is_altermagnet": false, "largest_spin_moment_within_a_sphere_μB": 1.5, "best_other_order_less_best_altermagnet_meV_per_magnetic_atom": -57}, "structure": {"cell": {"a": 8.82, "b": 5.091, "c": 13.13, "beta": 103.1}, "sites": [["Ti", "8f", 0.0476, 0.081, 0.9006], ["Cr", "8f", 0.1094, 0.4125, 0.0774], ["Cr", "8f", 0.226, 0.4186, 0.4226], ["Zn", "4e", 0, 0.459, 0.25], ["Zn", "8f", 0.2291, 0.1448, 0.2509], ["C", "4c", 0.25, 0.25, 0], ["C", "8f", 0.0826, 0.2479, 0.5]], "relaxed_in": "r²SCAN", "starting_structure": "a calculated one from the Open Quantum Materials Database"}, "ground_state": {"method": "r²SCAN", "program": "dft", "energy_above_hull_meV_per_atom": 85, "magnetic_order": "antiferromagnetic"}, "notes_on_the_results": {"notes": ["In the calculated order, spins are opposed in all of the Cr2–Cr2 pairs at 2.62 Å and in all of the Cr1–Cr1 pairs at 2.62 Å. An element's sites are numbered as they come in the structure. The real crystal's pattern can be another.", "It isn't an altermagnet, since an inversion takes one spin's atoms to the other's, which makes the two spins' bands the same at every k-point. Of the orders that were searched, the best altermagnet lies 57 meV per Cr higher. That compares the best order of each sort on the structure and k-points of the search's rougher runs, and so leaves out what each gains by relaxing."]}}